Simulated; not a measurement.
{"formula": "Y2InAl2", "space_group": "P4/mbm", "property": "Bader charges", "method": {"name": "r²SCAN, with Bader's analysis of the density", "program": "our DFT code", "known_error": "In our tests on over 100 crystals, our DFT code's and VASP's mean charges of an element differed by 0.01 e in the median, and by about 0.3 e at most, in perchlorates, where our DFT code's match a calculation with all the electrons."}, "notes": ["A Bader charge is not an oxidation state: in a salt it's usually smaller, and in an alloy it also counts how the atoms share the space.", "Our own script averages the atoms' charges, and gives any maximum of the density on a bond between two like atoms of a non-metal or metalloid to those atoms.", "Electrons between the atoms, as in an electride, count as an atom's unless the density has a maximum there."], "caution": "The crystal's structure or ground state is in some doubt; see the notes after the results.", "values": {"mean_charges_e": {"Y": 1.47, "In": -1.21, "Al": -0.87}, "mean_basin_volumes_Å3": {"Y": 18.0, "In": 33.3, "Al": 24.8}}, "structure": {"cell": {"a": 7.199, "c": 4.581}, "sites": [["Y", "4g", 0.1701, 0.6701, 0], ["In", "2b", 0, 0, 0.5], ["Al", "4h", 0.3723, 0.8723, 0.5]], "relaxed_in": "r²SCAN", "starting_structure": "a calculated one from the Alexandria database"}, "ground_state": {"method": "r²SCAN", "program": "our DFT code", "energy_above_hull_meV_per_atom": 40, "magnetic_order": "none"}, "notes_on_the_results": {"notes": ["The remaining notes are on the crystal's structure and ground state.", "Another structure of this formula, one from Alexandria in space group Cmmm, lies 12 meV per atom below the crystal."]}, "run_times": {"this_property": ["Our DFT code, r²SCAN single point with Bader charges (10 atoms, 350 k-points): 20 s on 4 vCPUs (AMD EPYC)."]}}